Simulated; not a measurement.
{"formula": "Cs3CdGe2Br9", "space_group": "P-3m1", "property": "effective masses", "method": {"name": "r²SCAN+rVV10 without spin–orbit coupling or phonons, as the bare bands' conductivity masses, averaged over each edge's carriers at 300 K", "program": "The DFT code and BoltzTraP2 26.3.1", "known_error": "In our tests against HSE06 with spin–orbit coupling, r²SCAN's mean masses were 8% off for the electrons of 12 semiconductors and 13% off for the holes of nine, which were mostly too light."}, "notes": ["A carrier's mass is the harmonic mean over directions.", "The distance to the next band is the least at one k-point, among the states within 0.1 eV of the edge.", "Coordinates of k are in the reciprocal axes of the conventional cell.", "The remaining notes are on the crystal's structure and ground state.", "The gap of a halide in r²SCAN+rVV10 is typically 25 to 35% too narrow, by our tests."], "structure": {"cell": {"a": 7.78, "c": 9.528}, "sites": [["Cs", "1a", 0, 0, 0], ["Cs", "2d", "1/3", "2/3", 0.3359], ["Cd", "1b", 0, 0, 0.5], ["Ge", "2d", "1/3", "2/3", 0.8352], ["Br", "3e", 0.5, 0, 0], ["Br", "6i", 0.1665, 0.8335, 0.6669]], "relaxed_in": "r²SCAN+rVV10", "starting_structure": "a calculated one from the Alexandria database"}, "values": {"electron_mass_mₑ": 0.22, "electron_masses_by_direction_mₑ": {"in the ab plane": 0.25, "along c": 0.18}, "electron_density_of_states_mass_mₑ": 0.22, "effective_density_of_conduction_states_at_300_K_per_cm3": 2.6e+18, "conduction_bottom_at": "Γ", "distance_to_the_next_conduction_band_eV": 1.43, "hole_mass_mₑ": 0.52, "hole_masses_by_direction_mₑ": {"in the ab plane": 0.67, "along c": 0.35}, "hole_density_of_states_mass_mₑ": 2.3, "effective_density_of_valence_states_at_300_K_per_cm3": 8.9e+19, "valence_top_at": "near k = (0.2, 0.08, 0.02)", "distance_to_the_next_valence_band_eV": 1.04}, "ground_state": {"method": "r²SCAN+rVV10", "program": "dft", "energy_above_hull_meV_per_atom": 16, "magnetic_order": "none"}, "run_times": {"this_property": ["r²SCAN+rVV10 single point with band energies, 6 runs (15 atoms, 18 k-points): from 7 s (bands at 20 k-points) to 35 s (bands at 320 k-points) on 16 vCPUs (Intel Xeon), summing to 1.8 min.", "r²SCAN+rVV10 single point with band energies (15 atoms, 18 k-points, bands at 1 k-point): 12 s on 4 vCPUs (Intel Xeon).", "BoltzTraP2, band interpolation and Boltzmann transport (15 atoms, 3 bands, 370 irreducible k-points): 12 s on 4 vCPUs (AMD EPYC).", "Together these used 31 vCPU-minutes."]}}